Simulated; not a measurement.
{"formula": "KWO2F3", "space_group": "Imma", "property": "band gap", "method": {"name": "HSE06, without phonons or spin–orbit coupling, but for the values that name the coupling", "program": "dft"}, "notes": ["HSE06's band edges were sought on its k-mesh, at points where the ground state's bands lie at or near their edges, and where its own levels pointed to a narrower gap. So a place that symmetry doesn't fix is usually taken from those bands, and is only rough.", "The change that spin–orbit coupling makes to the gap is from HSE06 made self-consistent with it.", "Coordinates of k are in the reciprocal axes of the conventional cell."], "structure": {"cell": {"a": 5.522, "b": 6.3, "c": 13.047}, "sites": [["K", "4e", 0, 0.25, 0.6316], ["W", "4e", 0, 0.25, 0.1244], ["O", "8i", 0.2412, 0.25, 0.0416], ["F", "4c", 0.25, 0.25, 0.25], ["F", "8h", 0, 0.0426, 0.838]], "relaxed_in": "r²SCAN", "starting_structure": "a calculated one, made by putting other elements into a structure from the Materials Project or the Crystallography Open Database and relaxing it with the learned potential PET-OMat"}, "values": {"band_gap_eV": 5.79, "gap_type": "indirect, but nearly direct", "valence_top_at": "zone-boundary point k = (0, 0, 1)", "conduction_bottom_at": "near k = (0, 0.39, 0)", "least_direct_gap_eV": 5.81, "least_direct_gap_at": "near k = (0, 0.39, 0)", "band_gap_with_spin_orbit_eV": 5.66, "least_direct_gap_with_spin_orbit_eV": 5.67}, "ground_state": {"method": "r²SCAN", "program": "dft", "energy_above_hull_meV_per_atom": 18, "band_gap_eV": 4.58, "band_gap_with_spin_orbit_eV": 4.44, "magnetic_order": "none"}, "notes_on_the_results": {"on_the_method": {"known_error": "In our tests on 35 oxides of early transition metals to which it gave over 4 eV, HSE06's gap was always wider than the measured one, mostly an edge of absorption, by 1.0 eV on average."}}, "run_times": {"this_property": ["HSE06 single point with band energies, 2 runs (14 atoms): 10 s (16 k-points, bands at 1 k-point) and 23 s (32 k-points, bands at 5 k-points) on 16 vCPUs (Intel Xeon).", "HSE06+SOC single point with band energies (14 atoms, 16 k-points, bands at 1 k-point): 41 s on 16 vCPUs (Intel Xeon).", "Together these used 20 vCPU-minutes."]}}